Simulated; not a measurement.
{"formula": "MgVCl4", "space_group": "P2/m", "property": "altermagnetism and spin splitting", "method": {"name": "r²SCAN+U+rVV10 (U = 1 eV on V)", "program": "dft", "known_error": "Its classing of a given order agreed with a second analysis for all 137 antiferromagnets in our tests, so it is as sure as the calculated order and structure."}, "notes": ["The remaining notes are on the crystal's structure and ground state.", "In our tests on five chlorides and bromides, the gap in r²SCAN with a U was up to 1.5 eV too narrow.", "r²SCAN+U+rVV10 can choose the wrong magnetic order, or give one to a crystal that really has none."], "values": {"is_altermagnet": false, "largest_spin_moment_within_a_sphere_μB": 2.48}, "structure": {"cell": {"a": 6.268, "b": 3.596, "c": 5.807, "beta": 89.79}, "sites": [["Mg", "1a", 0, 0, 0], ["V", "1e", 0.5, 0.5, 0], ["Cl", "2m", 0.3331, 0, 0.7626], ["Cl", "2n", 0.1667, 0.5, 0.2364]], "relaxed_in": "r²SCAN+U+rVV10 (U = 1 eV on V)", "starting_structure": "a calculated one from the Alexandria database"}, "ground_state": {"method": "r²SCAN+U+rVV10", "program": "dft", "energy_above_hull_meV_per_atom": 0, "magnetic_order": "antiferromagnetic"}, "notes_on_the_results": {"notes": ["In the calculated order, spins are opposed in all of the V–V pairs at 3.60 Å. The real crystal's pattern can be another.", "It isn't an altermagnet, since a translation takes one spin's atoms to the other's, which makes the two spins' bands the same at every k-point. None of the orders that were searched is one."]}}